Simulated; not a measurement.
{"material": "amorphous SiO₂/largely crystalline HfO₂ with an oxide layer of Pa", "family": "dipole layers between amorphous silica and largely crystalline hafnia", "design": {"dopant": "Pa", "codopant": null, "share": 50}, "added_cations_1e14_per_cm2": {"Pa": 7.26}, "method": "Learned potentials made this structure. NEP89 quenched the two films, and PET-MAD relaxed them, and then, with every mass set to 25 u, melted the middle of the stack at 5000 K, held it at 3200 K for 4.5 ps, cooled it to 1400 K in 9 ps and then to 100 K, and relaxed it. r²SCAN at 500 eV (PAW, Γ point, dipole correction) then relaxed it for up to 12 steps, towards 0.12 eV/Å. Atoms tagged 0 stayed where the potentials put them, and those tagged 2 moved as one body. The undoped stacks' and crystalline oxides' values were calculated beforehand in the DFT code, with the same PAW files. A threshold shift is the vacuum step of a blank, which is the same stack with a layer of HfO₂, less this stack's.", "check_against_measurements": "This method missed its check: for six elements, differences between mean shifts were 0.32 V off, where 0.25 was allowed and predicting no change gives 0.44. That supports a large change's direction, and not its size. The other quantities are unchecked. No measured shift was compared for Pa.", "limits": "There is no silicon channel, gate metal or fixed charge, and the layer was put at the interface by hand. The potentials have no explicit long-range electrostatics. PET-MAD's energies favour large dipoles more than r²SCAN's do, so it probably exaggerates differences between layers. The slab's free faces can set its gap. The melt's height is fixed by an assumed volume for each oxide, which the added thickness mostly repeats.", "note": "This is one small glass. Its step scatters from glass to glass by 0.6 to 1.2 V, depending on the layer, so only the mean of many is a prediction. A state's shares are as the DFT code divides it among the atoms, and another division would give other shares.", "zero_of_the_shifts": "The blank only adds HfO₂ to HfO₂, which should shift nothing, yet its vacuum step lies 0.26 ± 0.05 V from that of the stack with no layer, for an unknown cause. So the zero of these shifts is unsure by about that much, and those from the blank were mostly more negative than the measured ones.", "threshold_shift_of_all_cells_V": {"mean": -0.263, "standard_error": 0.056, "cells": 127, "mean_from_the_stack_with_no_layer": 0.001}, "r2SCAN": {"vacuum_step_hafnia_less_silica_eV": -0.235, "slab_gap_eV": 2.287, "highest_filled_state_shares": {"O": 0.95, "Si": 0.0, "Hf": 0.05, "Pa": 0.0}, "lowest_empty_state_shares": {"O": 0.1, "Si": 0.0, "Hf": 0.0, "Pa": 0.9}, "threshold_shift_V": -1.467, "largest_force_left_eV_per_angstrom": 0.091, "dopants": {"Pa": {"effective_coordination_number": 5.36, "oxygen_bond_angstrom": 2.177, "share_of_its_oxygens_on_Si": 0.2, "share_of_its_oxygens_on_Hf": 0.5}}, "Si_O_Si_bridges": 44, "oxygens_on_one_Si": 8, "O_O_bonds": 0}, "structure_from_the_learned_potentials": {"cell_angstrom": [10.5, 10.5, 30.0], "elements": "O O O O O Si Si Si Si O Si Si O O O O O O O O Si Si O O Si Si O O O O Si O O Si Si O O Si O O Si Si Si Si O Si O O O O O O Si Si O O O Si O O O O O Si O O O O O Si O O Hf O Hf Hf Hf Hf O O O O O O O O O O O Hf O O O O O O O O O O O O O O Hf Hf Hf O O O O O Hf Hf Hf O O O O O Hf Hf Hf Hf Hf Hf O Hf O Hf Hf O O O O O Hf Hf O O Hf O O O O Pa O O O Pa O Pa Pa O O O Pa O O O Pa O O O Pa O O Pa O O O O", "tags": "0110100111100100111001010110001111000011111110111000011100000000001110012211112111212112212221211212122112122121212112121221222211221111212221121111111111111111111111111111", "positions_angstrom": [[1.5, 6.109, 8.686], [0.236, 1.818, 11.717], [8.13, 1.193, 11.996], [9.453, 1.032, 5.359], [1.496, 8.298, 16.151], [4.208, 8.184, 6.364], [9.647, 2.476, 6.154], [10.132, 4.564, 10.936], [0.146, 8.403, 11.449], [3.737, 9.424, 10.711], [7.6, 3.826, 9.565], [3.072, 6.487, 8.552], [7.533, 4.379, 8.055], [9.944, 4.8, 12.499], [8.498, 3.562, 5.74], [2.8, 2.696, 7.678], [2.086, 1.515, 9.87], [4.842, 5.099, 12.302], [1.931, 10.398, 13.406], [9.347, 2.106, 7.717], [7.524, 4.675, 6.469], [1.706, 4.793, 14.654], [7.769, 8.031, 7.797], [2.77, 2.485, 12.147], [6.704, 9.218, 7.827], [0.128, 6.875, 9.024], [1.306, 3.218, 14.669], [3.265, 4.152, 5.594], [8.193, 6.123, 6.084], [9.105, 8.671, 5.557], [1.586, 2.473, 11.081], [6.18, 2.843, 12.213], [9.293, 0.518, 9.829], [6.776, 1.675, 11.225], [9.963, 10.041, 5.87], [0.976, 9.902, 5.351], [5.645, 8.907, 6.642], [2.952, 1.328, 8.542], [5.782, 0.427, 11.098], [10.134, 9.853, 11.989], [6.308, 4.516, 12.06], [3.22, 7.982, 11.238], [9.583, 0.764, 11.393], [4.046, 6.047, 13.32], [9.835, 5.861, 9.976], [2.338, 2.895, 6.121], [1.111, 3.942, 10.592], [3.48, 6.854, 10.099], [6.748, 4.826, 10.53], [3.351, 7.867, 7.717], [0.69, 3.065, 5.989], [9.98, 10.101, 7.492], [4.397, 5.188, 6.232], [4.937, 10.188, 9.942], [5.885, 9.107, 9.221], [7.293, 4.92, 13.229], [5.934, 4.643, 6.029], [2.359, 10.478, 5.966], [3.961, 5.355, 7.8], [3.424, 9.337, 5.544], [2.252, 0.192, 7.598], [2.692, 1.472, 5.371], [4.458, 0.77, 8.806], [8.807, 7.499, 6.69], [10.143, 7.243, 7.554], [4.354, 6.725, 5.617], [0.111, 8.281, 9.838], [9.026, 3.556, 10.268], [6.923, 2.341, 9.747], [9.003, 0.622, 8.274], [7.481, 0.161, 7.844], [1.707, 8.112, 11.795], [3.994, 5.102, 24.22], [5.144, 3.351, 24.645], [7.83, 8.608, 20.526], [4.707, 5.399, 16.606], [7.836, 4.3, 17.219], [10.08, 8.69, 18.328], [10.394, 3.361, 24.649], [1.658, 10.388, 20.951], [4.128, 8.75, 19.477], [1.227, 3.421, 20.872], [2.702, 3.359, 24.596], [8.544, 4.885, 19.195], [5.465, 5.102, 22.831], [6.594, 3.242, 18.68], [9.756, 8.586, 20.273], [5.464, 8.604, 22.829], [10.391, 10.36, 24.644], [4.807, 2.248, 18.334], [7.949, 10.358, 24.595], [7.991, 8.608, 22.637], [5.465, 1.606, 22.826], [1.764, 0.73, 15.967], [2.699, 10.356, 24.592], [6.419, 0.801, 18.833], [6.304, 5.7, 17.872], [2.743, 1.611, 22.637], [0.97, 2.194, 18.476], [2.742, 8.61, 22.632], [5.073, 0.696, 13.748], [5.141, 10.355, 24.642], [5.139, 6.853, 24.644], [0.494, 5.804, 15.089], [1.444, 6.409, 17.025], [1.33, 10.361, 23.119], [2.148, 1.645, 20.042], [7.992, 5.107, 22.64], [10.39, 6.857, 24.645], [2.626, 5.086, 15.966], [7.948, 6.861, 24.595], [9.393, 8.309, 14.988], [6.583, 3.355, 23.12], [7.442, 1.805, 20.369], [1.333, 3.361, 23.121], [3.352, 0.734, 18.587], [6.866, 6.901, 20.887], [7.994, 1.61, 22.638], [7.026, 10.365, 21.04], [7.951, 3.358, 24.596], [2.752, 4.948, 20.414], [3.992, 8.604, 24.218], [9.242, 8.608, 24.223], [6.478, 5.154, 19.882], [6.579, 6.854, 23.12], [9.245, 5.107, 24.224], [2.698, 6.86, 24.588], [3.997, 1.604, 24.22], [1.828, 6.766, 20.964], [10.301, 3.878, 19.267], [6.58, 10.356, 23.119], [0.214, 8.61, 22.833], [8.084, 2.215, 16.449], [6.582, 3.448, 21.077], [8.297, 5.616, 15.723], [3.507, 6.99, 17.374], [9.246, 1.61, 24.224], [2.48, 8.588, 20.511], [0.215, 1.613, 22.833], [2.743, 5.104, 22.635], [1.328, 6.858, 23.116], [4.236, 3.036, 14.548], [5.738, 8.958, 16.722], [0.214, 5.109, 22.831], [6.962, 7.94, 13.652], [2.92, 1.536, 14.065], [10.13, 6.908, 17.661], [9.204, 2.212, 19.767], [9.783, 10.354, 17.103], [6.231, 2.244, 14.767], [3.674, 2.922, 20.025], [8.932, 6.284, 13.944], [7.313, 10.488, 17.106], [4.085, 3.77, 17.454], [1.498, 5.142, 18.794], [4.048, 7.551, 12.591], [3.597, 9.168, 17.464], [5.361, 1.317, 16.521], [2.557, 5.4, 13.401], [9.728, 7.426, 12.312], [0.044, 1.942, 16.43], [7.198, 10.478, 15.028], [9.922, 3.896, 17.246], [4.75, 6.395, 14.734], [5.53, 8.966, 14.379], [9.977, 0.978, 14.659], [3.74, 9.439, 15.252], [0.437, 9.546, 14.758], [7.951, 8.895, 18.482], [6.241, 4.037, 15.843], [4.53, 5.528, 20.007], [1.619, 8.743, 18.679]]}, "structure_after_r2SCAN": {"cell_angstrom": [10.5, 10.5, 30.0], "elements": "O O O O O Si Si Si Si O Si Si O O O O O O O O Si Si O O Si Si O O O O Si O O Si Si O O Si O O Si Si Si Si O Si O O O O O O Si Si O O O Si O O O O O Si O O O O O Si O O Hf O Hf Hf Hf Hf O O O O O O O O O O O Hf O O O O O O O O O O O O O O Hf Hf Hf O O O O O Hf Hf Hf O O O O O Hf Hf Hf Hf Hf Hf O Hf O Hf Hf O O O O O Hf Hf O O Hf O O O O Pa O O O Pa O Pa Pa O O O Pa O O O Pa O O O Pa O O Pa O O O O", "tags": "0110100111100100111001010110001111000011111110111000011100000000001110012211112111212112212221211212122112122121212112121221222211221111212221121111111111111111111111111111", "positions_angstrom": [[1.5, 6.109, 8.686], [0.232, 1.84, 11.696], [8.154, 1.172, 11.989], [9.453, 1.032, 5.359], [1.606, 8.38, 16.259], [4.208, 8.184, 6.364], [9.647, 2.476, 6.154], [10.166, 4.577, 10.94], [0.206, 8.414, 11.454], [3.766, 9.428, 10.702], [7.629, 3.839, 9.569], [3.072, 6.487, 8.552], [7.533, 4.379, 8.055], [9.974, 4.834, 12.503], [8.498, 3.562, 5.74], [2.8, 2.696, 7.678], [2.122, 1.534, 9.892], [4.902, 5.119, 12.32], [2.009, 10.409, 13.425], [9.347, 2.106, 7.717], [7.524, 4.675, 6.469], [1.81, 4.815, 14.708], [7.769, 8.031, 7.797], [2.756, 2.462, 12.225], [6.704, 9.218, 7.827], [0.137, 6.888, 9.026], [1.424, 3.23, 14.757], [3.265, 4.152, 5.594], [8.193, 6.123, 6.084], [9.105, 8.671, 5.557], [1.609, 2.479, 11.112], [6.262, 2.87, 12.237], [9.304, 0.507, 9.824], [6.807, 1.693, 11.231], [9.963, 10.041, 5.87], [0.976, 9.902, 5.351], [5.645, 8.907, 6.642], [2.952, 1.328, 8.542], [5.788, 0.466, 11.094], [10.191, 9.869, 11.98], [6.368, 4.541, 12.074], [3.274, 7.982, 11.234], [9.609, 0.758, 11.382], [4.119, 6.078, 13.34], [9.851, 5.876, 9.985], [2.338, 2.895, 6.121], [1.151, 3.958, 10.622], [3.506, 6.85, 10.095], [6.792, 4.846, 10.537], [3.351, 7.867, 7.717], [0.69, 3.065, 5.989], [9.98, 10.101, 7.492], [4.397, 5.188, 6.232], [4.958, 10.204, 9.941], [5.906, 9.115, 9.233], [7.357, 4.978, 13.228], [5.934, 4.643, 6.029], [2.359, 10.478, 5.966], [3.961, 5.355, 7.8], [3.424, 9.337, 5.544], [2.252, 0.192, 7.598], [2.692, 1.472, 5.371], [4.458, 0.77, 8.806], [8.807, 7.499, 6.69], [10.143, 7.243, 7.554], [4.354, 6.725, 5.617], [0.143, 8.292, 9.842], [9.064, 3.571, 10.257], [6.954, 2.354, 9.754], [9.003, 0.622, 8.274], [7.481, 0.161, 7.844], [1.766, 8.123, 11.785], [4.183, 5.203, 24.266], [5.333, 3.452, 24.691], [8.013, 8.688, 20.595], [4.834, 5.462, 16.661], [7.962, 4.346, 17.265], [10.235, 8.761, 18.373], [10.583, 3.462, 24.695], [1.835, 10.492, 20.992], [4.248, 8.83, 19.481], [1.396, 3.503, 20.889], [2.891, 3.46, 24.642], [8.696, 4.952, 19.209], [5.654, 5.203, 22.877], [6.726, 3.326, 18.722], [9.937, 8.648, 20.306], [5.653, 8.705, 22.875], [10.58, 10.461, 24.69], [4.951, 2.323, 18.392], [8.138, 10.459, 24.64], [8.18, 8.709, 22.683], [5.654, 1.706, 22.872], [1.82, 0.732, 15.95], [2.889, 10.456, 24.638], [6.592, 0.885, 18.861], [6.453, 5.756, 17.891], [2.933, 1.712, 22.682], [1.094, 2.26, 18.481], [2.931, 8.71, 22.678], [5.18, 0.721, 13.774], [5.33, 10.455, 24.687], [5.328, 6.953, 24.69], [0.586, 5.818, 15.11], [1.558, 6.447, 17.059], [1.519, 10.461, 23.164], [2.289, 1.728, 20.054], [8.182, 5.207, 22.685], [10.579, 6.958, 24.691], [2.752, 5.128, 15.993], [8.137, 6.962, 24.641], [9.552, 8.284, 15.002], [6.772, 3.456, 23.165], [7.613, 1.895, 20.427], [1.522, 3.462, 23.167], [3.487, 0.805, 18.578], [7.033, 6.989, 20.921], [8.183, 1.711, 22.684], [7.211, 10.451, 21.068], [8.14, 3.459, 24.642], [2.914, 5.04, 20.472], [4.181, 8.704, 24.263], [9.432, 8.708, 24.268], [6.642, 5.245, 19.931], [6.768, 6.955, 23.166], [9.435, 5.208, 24.269], [2.887, 6.96, 24.634], [4.186, 1.705, 24.266], [2.011, 6.859, 20.996], [10.47, 3.963, 19.289], [6.77, 10.457, 23.165], [0.403, 8.71, 22.878], [8.235, 2.274, 16.478], [6.764, 3.546, 21.114], [8.423, 5.606, 15.731], [3.615, 7.062, 17.394], [9.435, 1.71, 24.27], [2.641, 8.685, 20.574], [0.405, 1.714, 22.879], [2.932, 5.205, 22.68], [1.517, 6.959, 23.162], [4.377, 3.004, 14.58], [5.83, 9.014, 16.736], [0.403, 5.209, 22.876], [7.091, 7.92, 13.76], [3.068, 1.476, 14.099], [10.274, 6.968, 17.742], [9.364, 2.309, 19.813], [9.872, 10.422, 17.126], [6.358, 2.293, 14.796], [3.838, 2.972, 20.055], [9.008, 6.298, 13.96], [7.441, 10.523, 17.162], [4.222, 3.845, 17.509], [1.664, 5.228, 18.827], [4.117, 7.573, 12.587], [3.66, 9.237, 17.501], [5.535, 1.401, 16.552], [2.636, 5.426, 13.436], [9.816, 7.454, 12.353], [0.136, 2.032, 16.439], [7.263, 10.527, 15.092], [10.072, 3.963, 17.264], [4.83, 6.438, 14.749], [5.644, 8.974, 14.446], [10.066, 0.984, 14.702], [3.845, 9.505, 15.267], [0.528, 9.594, 14.824], [8.102, 8.984, 18.538], [6.347, 4.07, 15.866], [4.684, 5.594, 20.019], [1.767, 8.875, 18.735]]}, "run_times": ["melt and quench of 2 cells with the learned potential PET-MAD, 64 runs (172 atoms): 2,159 to 5,336 s each on 4 vCPUs (AMD EPYC, Intel Xeon).", "r²SCAN relaxation, 128 runs (172 atoms): 265 to 5,356 s each on 16 vCPUs (AMD EPYC, Intel Xeon).", "HSE06 single point, 4 runs (172 atoms): 489 to 1,378 s each on 16 vCPUs (AMD EPYC, Intel Xeon)."]}